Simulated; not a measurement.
{"formula": "Sc2IrPt3Sn4", "space_group": "P-4m2", "property": "Mössbauer parameters", "of": {"nucleus": "193Ir"}, "method": {"name": "r²SCAN", "program": "dft", "known_error": "These runs use's own PAW data, which differ from the ground state's."}, "notes": ["Spin–orbit coupling is left out, which can move the gradients at and beside Pt, Ir and Sn. In our tests it moved some heavy elements' by next to nothing, and Bi's in Bi₂Se₃ by over half."], "caution": "The crystal's structure or ground state is in some doubt; see the notes after the results.", "values": {"sites": {"Ir": {"isomer_shift_mm_per_s": -0.95, "quadrupole_splitting_mm_per_s": -1.95, "Vzz_1e21_V_per_m2": -12.6, "asymmetry": 0, "Vzz_axis": "along c"}}}, "structure": {"cell": {"a": 4.224, "c": 11.552}, "sites": [["Sc", "2g", 0, 0.5, 0.2136], ["Pt", "1a", 0, 0, 0], ["Pt", "2g", 0, 0.5, 0.6422], ["Ir", "1b", 0.5, 0.5, 0], ["Sn", "1c", 0.5, 0.5, 0.5], ["Sn", "1d", 0, 0, 0.5], ["Sn", "2g", 0, 0.5, 0.8613]], "relaxed_in": "r²SCAN", "starting_structure": "a guess, made by putting other elements into a known structure and scaling its cell"}, "ground_state": {"method": "r²SCAN", "program": "dft", "energy_above_hull_meV_per_atom": 278, "magnetic_order": "none"}, "notes_on_the_results": {"notes": ["The parameters are for atoms at rest. Velocities are for the γ ray of 73 keV. The splitting has the sign of eQVzz, for the ground level's tabulated quadrupole moment Q of +751 mb (Stone, IAEA, INDC(NDS)-0833, 2021).", "By Löwdin's projections in the DFT code, Ir's d orbitals hold 8.19 electrons, and dxy + dx²−y² − (dxz + dyz)/2 − dz² is −0.09, with z along the axis of Vzz. These counts move charge from anions to cations, so they compare only between sites with like neighbours, and to about 0.03 electron. A positive imbalance makes Vzz more positive, but uneven p orbitals, which aren't counted, often outweigh it.", "The isomer shift is against Ir metal, from the density at the nucleus by a straight line that is fitted to the measured shifts of 7 sites. So few sites make the known error itself unsure, and five of them are complex ions, which we calculated in salts of our own choice.", "The remaining notes are on the crystal's structure and ground state.", "The crystal's relaxation moved far from the starting structure."]}, "run_times": {"this_property": ["r²SCAN single point with electric field gradients (10 atoms, 1,960 k-points): 6.5 min on 4 vCPUs (Intel Xeon).", "r²SCAN single point with electric field gradients on a coarser k-mesh as a check (10 atoms, 968 k-points): 50 s on 4 vCPUs (Intel Xeon).", "r²SCAN single point (10 atoms, 432 k-points): 43 s on 4 vCPUs (AMD EPYC).", "Together these used 32 vCPU-minutes."]}}